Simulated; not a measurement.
{"formula": "Hf2SnC", "space_group": "P6_3/mmc", "property": "the elastic constants, and the bulk, shear and Young's moduli", "method": {"name": "small strains, starting from the crystal as relaxed in RPBE", "program": "our DFT code", "run_in": "RPBE", "as_run": ["Our DFT code strained the relaxed crystal, in RPBE."], "in_general": "The cell is strained slightly along each independent direction, its atoms are relaxed, and the elastic constants are read from the stresses, in the ground state's own method and magnetic order. The moduli are Hill's means for a dense polycrystal at 0 K. They say how a perfect crystal gives at first, and nothing of when it yields or breaks. Our DFT code, VASP or ABINIT gives the forces and stresses, and our own scripts fit the constants to them. Outside our DFT code they also relax the atoms, and they correct VASP's stress for its cutoff."}, "notes": ["Our DFT code strained the relaxed crystal, in RPBE."], "values": {"bulk_modulus_in_GPa": 130, "shear_modulus_in_GPa": 81, "Young's_modulus_in_GPa": 202}, "structure": {"cell": {"a": 3.359, "c": 14.656}, "sites": [["Hf", "4f", "1/3", "2/3", 0.5844], ["Sn", "2c", "1/3", "2/3", 0.25], ["C", "2a", 0, 0, 0]], "relaxed_in": "RPBE", "starting_structure": "a calculated one from the Materials Project"}, "notes_on_the_results": {"notes": ["Elastic constants in GPa (atoms relaxed under strains of about 2%, x along a and y in the plane of a and b): C₁₁ = 230, C₁₂ = 56.3, C₁₃ = 93.1, C₃₃ = 226, C₄₄ = 88.8.", "A polycrystal, by Hill's mean: bulk modulus 130 GPa, shear modulus 81.4 GPa, Young's modulus 202 GPa, Poisson's ratio 0.24."]}, "run_times": {"this_calculation": ["Our DFT code, RPBE relaxation in a fixed cell for the elastic constants, 4 runs (8 atoms, 2,000 k-points): from 14 s to 1.8 min (both of those: 4 steps) on 16 vCPUs, summing to 3.3 min."]}}